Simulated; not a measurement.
{"formula": "CrPt2Cu", "space_group": "I4/mmm", "property": "altermagnetism and spin splitting", "method": {"name": "r²SCAN", "program": "dft", "known_error": "Its classing of a given order agreed with a second analysis for all 137 antiferromagnets in our tests, so it is as sure as the calculated order and structure."}, "notes": ["In the calculated order, spins are opposed in half of the Cr–Cr pairs at 3.89 Å and in 3/4 at 4.59 Å. The real crystal's pattern can be another.", "The values leave out spin–orbit coupling.", "The remaining notes are on the crystal's structure and ground state.", "r²SCAN can give a metal moments that are too large, or that the real one lacks, and can choose the wrong order."], "structure": {"cell": {"a": 3.891, "c": 7.358}, "sites": [["Cr", "2a", 0, 0, 0], ["Pt", "4d", 0, 0.5, 0.25], ["Cu", "2b", 0, 0, 0.5]], "relaxed_in": "r²SCAN", "starting_structure": "a calculated one from the Alexandria database"}, "values": {"is_altermagnet": false, "largest_spin_moment_within_a_sphere_μB": 2.97}, "ground_state": {"method": "r²SCAN", "program": "dft", "energy_above_hull_meV_per_atom": 0, "magnetic_order": "antiferromagnetic"}, "notes_on_the_results": {"notes": ["It isn't an altermagnet, since a translation takes one spin's atoms to the other's, which makes the two spins' bands the same at every k-point. None of the orders that were searched is one."]}}